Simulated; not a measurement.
{"formula": "PrP5", "space_group": "P2_1/m", "property": "Seebeck coefficient against doping and temperature", "of": {"carriers": "electrons"}, "method": {"name": "Boltzmann equation at a constant relaxation time, on r²SCAN's bands with spin–orbit coupling", "program": "VASP 6.6.1 and BoltzTraP2 26.3.1", "known_error": "In our tests on six undoped semimetals at 300 K, it had the wrong sign in four, and missed the measured coefficients by 9 to 177 μV/K. In later tests with our DFT code on ScAs and WSi₂, whose bands overlap by over 1 eV, it had the right signs, and missed their small coefficients by up to 7 μV/K. In our tests on 18 doped crystals with gaps under 1 eV in r²SCAN, it missed 76 measured coefficients by 24 μV/K in the median, and nine in ten by under 100."}, "notes": ["The bands are VASP's, with its own PAW files, since our DFT code can't give spin–orbit coupling with the PAW files that we made to hold 4f in the core. So their gap without the coupling can differ from the ground state's.", "BoltzTraP2 interpolated the bands from 262 k-points that symmetry leaves distinct, and misses further points near the edges by about 2 meV.", "The undoped values hang on the gap, and the coefficient above all on the assumption that electrons and holes have the same relaxation time.", "Each mass is that of one parabolic band with as many electrons and the same conductivity or Seebeck coefficient. Those are of the electrons alone, and count the undoped crystal's own among them.", "The values without an axis are for grains of all orientations side by side. In so low a symmetry the axes are the conductivity's principal ones, which are found anew at each doping and temperature.", "While one sign of carrier conducts, the coefficient depends on how the relaxation time changes with energy, and not on its length. The second set of values has scattering in proportion to the density of states, which in doped crystals missed measurements by more, nearly always falling short, and sometimes had the wrong sign.", "Doping only moves the Fermi level in the static crystal's bands, which is crude at 10²¹ per cm³. Phonon drag and polarons are left out, and whether the crystal can be so doped or so heated isn't calculated.", "The remaining notes are on the crystal's structure and ground state.", "Pr is calculated as trivalent, with its 4f electrons held in the core, so their moment and levels are left out. Its PAW file is pslibrary's, regenerated with an added f projector that was set by agreement with VASP."], "caution": "Some of these results are doubtful; see the notes after them.", "values": {"net_doping_per_cm3": [1e+18, 1e+19, 1e+20, 1e+21], "seebeck_coefficient_microvolt_per_K": {"300 K": [-202, -220, -70, null], "600 K": [-59, -139, -130, null], "900 K": [-54, -80, -154, null]}, "seebeck_coefficient_with_scattering_by_density_of_states_microvolt_per_K": {"300 K": [-242, -185, -45, null], "600 K": [-150, -171, -88, null], "900 K": [-135, -140, -111, null]}, "seebeck_coefficient_by_axis_microvolt_per_K": {"best conducting": {"300 K": [-211, -217, -69, null], "600 K": [-20, -134, -128, null], "900 K": [-26, -60, -154, null]}, "second": {"300 K": [-244, -218, -69, null], "600 K": [-196, -185, -124, null], "900 K": [-164, -165, -148, null]}, "third": {"300 K": [-113, -230, -73, null], "600 K": [25, -84, -141, null], "900 K": [10, -24, -163, null]}}, "conductivity_over_relaxation_time_1e18_per_ohm_m_s": {"300 K": [0.11, 0.58, 5.6, null], "600 K": [0.92, 1.1, 5.6, null], "900 K": [2.6, 2.8, 5.9, null]}, "conductivity_over_relaxation_time_by_axis_1e18_per_ohm_m_s": {"best conducting": {"300 K": [0.15, 0.84, 7.9, null], "600 K": [1.3, 1.5, 7.7, null], "900 K": [3.7, 3.9, 8.1, null]}, "second": {"300 K": [0.11, 0.58, 5.6, null], "600 K": [0.79, 1.1, 5.4, null], "900 K": [2.1, 2.3, 5.5, null]}, "third": {"300 K": [0.065, 0.31, 3.4, null], "600 K": [0.67, 0.74, 3.5, null], "900 K": [2.1, 2.1, 4.0, null]}}, "undoped_seebeck_coefficient_microvolt_per_K": {"300 K": -49, "600 K": -47, "900 K": -50}, "undoped_seebeck_coefficient_with_scattering_by_density_of_states_microvolt_per_K": {"300 K": -153, "600 K": -146, "900 K": -134}, "undoped_seebeck_coefficient_by_axis_microvolt_per_K": {"best conducting": {"300 K": 22, "600 K": -5, "900 K": -22}, "second": {"300 K": -268, "600 K": -196, "900 K": -164}, "third": {"300 K": 77, "600 K": 39, "900 K": 14}}, "undoped_conductivity_over_relaxation_time_1e18_per_ohm_m_s": {"300 K": 0.086, "600 K": 0.91, "900 K": 2.6}, "undoped_conductivity_over_relaxation_time_by_axis_1e18_per_ohm_m_s": {"best conducting": {"300 K": 0.12, "600 K": 1.3, "900 K": 3.7}, "second": {"300 K": 0.075, "600 K": 0.77, "900 K": 2.1}, "third": {"300 K": 0.06, "600 K": 0.67, "900 K": 2.0}}, "undoped_carriers_of_each_sign_per_cm3": {"300 K": 8.7e+17, "600 K": 1e+19, "900 K": 3.1e+19}, "fermi_level_above_the_conduction_band_bottom_eV": {"300 K": [-0.05, 0.01, 0.14, null], "600 K": [-0.05, -0.02, 0.12, null], "900 K": [-0.03, -0.01, 0.1, null]}, "conductivity_mass_in_electron_masses": {"300 K": [0.49, 0.49, 0.5, null], "600 K": [0.5, 0.5, 0.51, null], "900 K": [0.51, 0.51, 0.52, null]}, "seebeck_mass_in_electron_masses": {"300 K": [0.55, 0.55, 0.52, null], "600 K": [0.54, 0.54, 0.55, null], "900 K": [0.56, 0.56, 0.57, null]}, "highest_power_factor_over_relaxation_time_1e10_W_per_m_K2_s": {"300 K": 3.4, "600 K": 9.9, "900 K": 19}, "doping_at_that_power_factor_per_cm3": {"300 K": 3e+19, "600 K": 3e+20, "900 K": 3e+20}, "seebeck_coefficient_at_that_power_factor_microvolt_per_K": {"300 K": -139, "600 K": -79, "900 K": -106}, "with_a_coefficient_of_at_least_100_microvolt_per_K": {"highest_power_factor_over_relaxation_time_1e10_W_per_m_K2_s": {"600 K": 9.7}, "doping_at_that_power_factor_per_cm3": {"600 K": 2e+20}, "seebeck_coefficient_at_that_power_factor_microvolt_per_K": {"600 K": -100}}, "gap_of_these_bands_eV": 0.14}, "structure": {"cell": {"a": 5.089, "b": 9.616, "c": 5.498, "beta": 102.16}, "sites": [["Pr", "2e", 0.0092, 0.25, 0.3495], ["P", "2e", 0.2954, 0.25, 0.9026], ["P", "4f", 0.2964, 0.5305, 0.4009], ["P", "4f", 0.3862, 0.5897, 0.0489]], "relaxed_in": "r²SCAN", "starting_structure": "a calculated one from the Materials Project"}, "ground_state": {"method": "r²SCAN", "program": "our DFT code", "energy_above_hull_meV_per_atom": 0, "magnetic_order_without_4f_moments": "none"}, "notes_on_the_results": {"notes": ["The undoped crystal's own electrons and holes change the coefficient by 10 μV/K or more up to 10¹⁸ per cm³ at 300 K, up to 10¹⁹ at 600 K and up to 10²⁰ at 900 K, and the second set's often at heavier doping and lower temperature too. Those values hang on the gap, and on giving electrons and holes the same relaxation time. r²SCAN usually makes a gap too narrow. In our DFT code and without spin–orbit coupling, HSE06 gives these bands a gap of 0.53 eV.", "The bands have a gap of 0.14 eV, against a gap of 0.15 eV without spin–orbit coupling. A narrow gap or an overlap can change much with the method, and these results with it. The 4f electrons of Pr are held in the core. That leaves out their moments, which would scatter the carriers, and their levels, which may lie in the gap and trap them.", "Within 0.3 eV of their bottom, the conduction bands have minima at the zone-boundary point k = (0, 0, 0.5) (one valley). Here k is in the reciprocal axes of the conventional cell. Valleys with a barrier of under 15 meV between them count as one.", "A null Seebeck coefficient at one doping is where the Fermi level would lie over 0.5 eV beyond the gap, which wasn't calculated.", "The highest power factor is sought among the dopings of 10¹⁷ to 10²¹ per cm³ that give the coefficient the carriers' own sign, and leave the Fermi level within 0.5 eV of the gap. At 600 K its coefficient is under 100 μV/K in size, so the carriers' own conduction of heat would leave a poor thermoelectric.", "The remaining notes are on the crystal's structure and ground state.", "In r²SCAN, a gap as narrow as this crystal's is often half the real one, or less."]}, "run_times": {"this_property": ["VASP, r²SCAN single point, 2 runs (12 atoms): 58 s (18 k-points, light settings) and 2.3 min (90 k-points) on 4 vCPUs (Intel Xeon).", "VASP, r²SCAN single point with band energies (12 atoms, 84 k-points, bands at 205 k-points): 5.0 min on 16 vCPUs (AMD EPYC).", "VASP, r²SCAN+SOC single point with band energies, 3 runs (12 atoms, 90 k-points): from 17 min (bands at 56 k-points) to 36 min (bands at 143 k-points) on 16 vCPUs (AMD EPYC), summing to 79 min.", "BoltzTraP2, band interpolation and Boltzmann transport (12 atoms, 6 bands, 262 irreducible k-points): 3 s on 4 vCPUs (Intel Xeon).", "BoltzTraP2, band interpolation and search for valleys (12 atoms, 6 bands, 262 irreducible k-points): 2 s on 4 vCPUs (Intel Xeon).", "Together these used 23 vCPU-hours."]}}